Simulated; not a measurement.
{"formula": "V6Cr5Fe", "space_group": "Immm", "property": "relaxed structure and formation energy", "method": {"name": "r²SCAN", "program": "dft", "known_error": "On magnetic metals in our tests, it missed measured formation enthalpies by 0.08 eV per atom and volumes by 2% on average. Its competing phases and elements may have used any of our builds. Put on one zero, their energies agreed within 0.13 meV per atom in nine of ten, but about one magnetic run in fifty ended in another state."}, "notes": ["A learned potential took the relaxation's first steps, and DFT finished it. No distortion of lower symmetry was looked for, except any that an order of spins or orbitals brings, so the crystal may be unstable against one.", "The hull is built from a list of measured and predicted phases of these elements, in the same method. Most of those were relaxed by a learned potential and then loosely by DFT, which in a few left the potential's cell as it was.", "In our tests the cohesive energies of 22 transition metals missed by 0.4 eV per atom on average, and a compound carries its elements' errors in proportion.", "The states at the Fermi level are averaged over about 0.1 eV.", "A label such as V1 counts that element's sites, in the structure's order.", "The formation energy is relative to bcc V, antiferromagnetic bcc Cr and ferromagnetic bcc Fe.", "Our list of phases has no other structure of this formula, so none was compared.", "r²SCAN puts the magnetic metals Cr, Fe and Co too low in energy beside many of their compounds, so one that has been made can seem unstable, most of all where that element is among its competing phases. In our tests, the formation energies of CoSb, Co₂P, Zr₂Co, HfCo₂, FeGe, FeSi and Cr₃Si lay about 0.1 to 0.2 eV per atom above measured ones, but those of Pt's alloys with Cr or Fe (CrPt₃, FePt, FePt₃ and Fe₃Pt) lay about as far below.", "r²SCAN can give a metal moments that are too large, or that the real one lacks, and can choose the wrong order."], "values": {"formation_energy_eV_per_atom": -0.019, "energy_above_hull_meV_per_atom": 12, "cohesive_energy_eV_per_atom": 4.2, "band_gap_eV": 0.0, "states_at_fermi_level_per_eV_per_atom": 0.74, "unenhanced_sommerfeld_coefficient_mJ_per_K2_per_mol_of_atoms": 1.75, "density_g_per_cm3": 6.8, "volume_Å3_per_atom": 12.64, "magnetic_order": "ferrimagnetic", "kind_of_order_is_decided_in_this_method": true, "net_moment_μB_per_formula_unit": 2.69, "dimensions_of_bonding": 3, "is_polar": false, "nearest_neighbours_Å": {"V–Cr": 2.53, "V–Fe": 2.54}, "neighbours": {"V1": "6 Cr (2 at 2.53 and 4 at 2.54 Å), 2 Fe at 2.55 Å and 6 V (1 at 2.93 and 5 at 2.94 Å)", "V2": "7 Cr (4 at 2.54 and 3 at 2.55 Å), 1 Fe at 2.54 Å and 6 V (3 at 2.93 and 3 at 2.94 Å)", "Cr1": "8 V at 2.54 Å, 4 Cr at 2.93 Å and 2 Fe at 2.94 Å", "Cr2": "8 V at 2.54 Å and 6 Cr (2 at 2.93 and 4 at 2.94 Å)", "Cr3": "8 V (2 at 2.53 and 6 at 2.55 Å), 2 Fe at 2.93 Å and 4 Cr at 2.94 Å", "Fe": "8 V (4 at 2.54 and 4 at 2.55 Å) and 6 Cr (4 at 2.93 and 2 at 2.94 Å)"}, "lowest_mixture_of_other_formulas": [{"formula": "V4CrFe", "space_group": "C2/m", "share_of_atoms": 0.423, "formation_energy_eV_per_atom": -0.057, "structure_is_by_analogy": true}, {"formula": "Cr", "share_of_atoms": 0.346}, {"formula": "V17Fe", "space_group": "Cmmm", "share_of_atoms": 0.231, "formation_energy_eV_per_atom": -0.027, "structure_is_from": "our own calculations"}], "energy_above_that_mixture_meV_per_atom": 12}, "structure": {"cell": {"a": 4.158, "b": 5.872, "c": 12.423}, "sites": [["V", "4g", 0, 0.2497, 0], ["V", "8l", 0, 0.2503, 0.3332], ["Cr", "2b", 0, 0.5, 0.5], ["Cr", "4i", 0, 0, 0.1665], ["Cr", "4j", 0.5, 0, 0.3343], ["Fe", "2c", 0.5, 0.5, 0]], "relaxed_in": "r²SCAN", "before_relaxation": {"source": "a calculated one from the Alexandria database", "space_group": "Immm", "cell": {"a": 4.086, "b": 5.799, "c": 12.361}, "sites": [["V", "4g", 0, 0.2494, 0], ["V", "8l", 0, 0.2501, 0.3336], ["Cr", "2b", 0, 0.5, 0.5], ["Cr", "4i", 0, 0, 0.1665], ["Cr", "4j", 0.5, 0, 0.3344], ["Fe", "2c", 0.5, 0.5, 0]]}}, "notes_on_the_results": {"notes": ["The relaxed crystal is itself among the listed phases, one from Alexandria."]}, "run_times": {"relaxation_and_ground_state": ["The learned potential PET-OMat, first guess at the structure, which DFT may not use (12 atoms): 9 s on 4 vCPUs (AMD EPYC).", "r²SCAN single point, 2 runs (12 atoms, spin-polarised): 51 s (64 k-points) and 87 s (243 k-points, light settings) on 4 vCPUs (AMD EPYC).", "r²SCAN relaxation, 3 runs (spin-polarised): from 37 s (12 atoms, 243 k-points, 10 steps) to 47 s (24 atoms, 140 k-points, 9 steps) on 16 vCPUs (AMD EPYC), summing to 2.1 min.", "r²SCAN single point, 6 runs (12 atoms, light settings): from 17 s (320 k-points) to 67 s (243 k-points, spin-polarised) on 4 vCPUs (AMD EPYC), summing to 3.5 min.", "r²SCAN single point, 64 runs (spin-polarised): from 8 s (12 atoms, 320 k-points, light settings) to 46 s (24 atoms, 324 k-points) on 16 vCPUs (AMD EPYC), summing to 22 min.", "r²SCAN single point with band energies (12 atoms, 560 k-points, bands at 249 k-points, spin-polarised): 37 s on 16 vCPUs (AMD EPYC).", "Together these used 6.9 vCPU-hours."]}}